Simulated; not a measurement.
{"material": "amorphous In₄₂Sn₄₀W₁₈ oxide", "nominal_atomic_percent": {"In": 14.14, "O": 66.33, "Sn": 13.47, "W": 6.06}, "how_its_cells_were_made": "The learned potential PET-MAD-S 1.6 cooled 6 melts of about 99 atoms (starting temperature 3300 to 4200 K) at 73 to 93 K/ps, with its pressure corrected to DFT's, to 45% of their starting temperature, and then to 300 K in a few ps. VASP, in r²SCAN+rVV10 without spin, then relaxed each glass's atoms and volume at 0 K. Springs kept the hot anions from pairing. So fast a quench leaves more disorder than a real glass has, and the composition may really crystallise or unmix.", "cell": "Number 4 of 6. One cell's values scatter about the glass's.", "atoms_in_the_cell": {"In": 14, "O": 65, "Sn": 13, "W": 6}, "structure": {"method": "A learned potential's quench, last relaxed in r²SCAN+rVV10 by our DFT code.", "cubic_cell_side_angstrom": 10.878, "positions_angstrom": {"In": [[8.7, 7.82, 1.74], [7.84, 9.74, 7.02], [2.22, 1.25, 7.3], [3.87, 3.83, 9.48], [5.1, 6.92, 0.66], [1.79, 2.33, 3.89], [5.09, 6.86, 7.63], [3.08, 6.46, 4.63], [1.61, 7.94, 1.96], [6.26, 6.91, 4.32], [7.85, 10.34, 3.78], [5.04, 4.16, 2.58], [2.39, 0.25, 10.77], [8.05, 10.85, 0.32]], "O": [[10.57, 6.94, 2.18], [9.26, 10.03, 1.9], [4.72, 7.35, 5.65], [9.57, 0.09, 7.34], [10.72, 3.8, 8.77], [9.13, 6.9, 10.74], [10.76, 1.44, 3.63], [6.04, 0.37, 10.69], [6.56, 10.35, 5.44], [8.6, 9.46, 9.58], [5.27, 6.29, 2.59], [3.79, 1.53, 9.86], [1.06, 6.37, 10.26], [9.59, 0.98, 10.16], [3.02, 7.12, 8.33], [3.84, 10.18, 5.47], [0.51, 8.64, 8.93], [0.54, 9.18, 3.52], [0.48, 2.32, 6.5], [2.63, 3.25, 7.81], [7.67, 8.19, 3.53], [6.92, 8.21, 0.59], [3.85, 10.7, 1.33], [2.45, 5.17, 6.19], [2.17, 0.19, 3.32], [2.94, 9.55, 9.46], [0.45, 4.13, 2.08], [7.0, 4.69, 0.83], [9.6, 3.99, 0.16], [4.35, 0.85, 7.52], [0.62, 4.15, 4.62], [10.78, 5.95, 7.42], [3.07, 7.64, 0.37], [9.16, 8.01, 6.65], [8.33, 1.56, 4.92], [5.02, 1.09, 3.59], [9.49, 9.99, 4.97], [3.04, 8.41, 3.54], [6.75, 10.69, 2.09], [1.88, 3.48, 10.45], [3.28, 2.12, 5.44], [6.97, 3.57, 3.23], [6.7, 8.23, 7.87], [3.08, 3.21, 2.54], [0.98, 6.7, 4.51], [5.73, 6.63, 9.64], [8.38, 5.94, 8.54], [1.07, 0.82, 9.08], [9.56, 6.39, 4.63], [5.98, 2.86, 9.17], [4.05, 4.89, 0.45], [5.3, 2.47, 1.23], [6.81, 0.4, 8.13], [1.53, 8.61, 5.88], [0.9, 1.42, 0.98], [7.06, 5.51, 5.65], [5.87, 2.72, 5.97], [1.07, 9.63, 0.81], [2.05, 5.93, 2.59], [9.14, 4.76, 2.88], [4.47, 4.79, 4.52], [4.81, 4.81, 7.82], [8.22, 2.01, 1.37], [1.23, 0.14, 5.74], [9.14, 3.99, 6.24]], "Sn": [[10.18, 5.64, 9.53], [4.04, 3.88, 6.25], [2.22, 4.46, 1.22], [0.79, 4.24, 6.88], [10.17, 0.98, 5.58], [5.13, 0.86, 5.62], [7.55, 7.57, 9.61], [10.36, 10.35, 9.03], [10.51, 8.19, 5.14], [0.24, 10.83, 2.28], [7.58, 3.45, 5.14], [0.08, 2.48, 10.29], [8.85, 5.97, 6.57]], "W": [[2.13, 7.94, 9.59], [5.23, 0.81, 1.83], [8.29, 3.78, 1.54], [0.05, 5.44, 3.38], [5.51, 1.19, 9.08], [2.33, 9.75, 4.67]]}}, "density": {"method": "The volume that VASP's r²SCAN+rVV10 gave after the learned potential's quench.", "known_error": "It was 4% from the measured density (root mean square) in 45 oxide glasses and dense films.", "g_per_cm3": 6.83}, "thermal_conductivity": {"method": "Calculated by the harmonic theory of Allen and Feldman, in r²SCAN+rVV10 without spin, by our plane-wave PAW DFT code. That relaxed the cell's atoms again at its volume, to 0.003 eV/Å, and found its force constants by perturbation theory, at 500 eV and Γ. They were interpolated to 4×4×4 wavevectors, with the long-ranged forces of the Born charges. A mode's diffusivity sums its couplings to the others by the heat flux, and we gave that sum's delta function a Gaussian's standard deviation of 1.1 meV, which is four spacings of the lower half of the modes. The modes have Bose–Einstein statistics, and the structure is frozen at every temperature. Anharmonicity, the long free paths of sound waves, any electrons' heat and a film's interfaces are left out.", "known_error": "It usually reads low, and it failed its check on films. For about 55 bulk oxide glasses at room temperature, it gave a median 0.8 of the measured value, and 0.65 to 1.1 for eight in ten. About a quarter of those were measured as diffusivities, which we multiplied by our own heat capacities. For 19 oxide and nitride films the median was 0.8 too, but that range was 0.5 to 1.6, and it predicted the changes between one laboratory's films no better than assuming none. In–Zn and In–Ga–Zn oxides read 0.45 to 0.75, and no oxide of Hf or Zr could be checked. Other temperatures are nearly unchecked, and the cold values can be much lower still, as Si₃N₄'s was at 100 K.", "at_300_k_w_per_m_k": 0.712, "along_x_y_and_z_at_300_k_w_per_m_k": [0.696, 0.703, 0.738], "by_temperature_w_per_m_k": {"100 K": 0.394, "150 K": 0.518, "200 K": 0.606, "250 K": 0.668, "300 K": 0.712, "400 K": 0.767, "500 K": 0.797, "600 K": 0.815}}, "dielectric_response": {"method": "Perturbation theory in r²SCAN+rVV10 by our DFT code, on a shifted 2×2×2 mesh, with the ions' part from the harmonic modes at Γ. One soft mode can dominate that part in a cell.", "known_error": "These weren't themselves checked against measurements. In 356 oxide cells both constants were a median 2% above those of a method in VASP, whose static constant erred by about 25% against measured oxides. That one was 1.6 to 1.8 times too high for five of nine films with much La or Zr, and only 0.4 to 0.6 of the four highest measured constants, those of Nb₂O₅, SrTa₂O₆, LaLuO₃ and a bismuth borate.", "electronic_dielectric_constant": 4.31, "static_dielectric_constant": 17.2, "mean_born_charges_e": {"In": 3.48, "O": -2.1, "Sn": 4.15, "W": 5.64}}, "run_times": ["r²SCAN+rVV10 relaxation, perturbation theory with a field and Allen–Feldman sums in our DFT code (98 atoms): 596 s on 16 vCPUs (AMD EPYC)."]}